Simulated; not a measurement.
{"formula": "Zr2TiIr2In3", "space_group": "Amm2", "property": "optical response and colour of a metal", "method": {"name": "r²SCAN", "program": "dft", "known_error": "In our tests on 21 metals, its reflectance near 633 nm missed the measured one by 4 percentage points in the median, but by 19 to 28 in copper, TiN and AuAl₂, and in an earlier test by 38 in VN."}, "notes": ["The spectrum is that of independent particles, without local fields or spin–orbit coupling. The free electrons' damping isn't calculated, but taken as 0.1 eV. The transitions between bands are smeared by 0.1 eV, and their lifetimes, which would smooth peaks and dips, are left out.", "A reflectance is a flat surface's at normal incidence, and the colour is that of its mirror reflection in daylight. They and ε are means over polarisations. The film is free-standing and has that mean ε, and the sunlight is AM1.5G. The sphere is far smaller than the wavelength, and a value for a range is a mean over photon energy.", "The lowest plasmon is taken as the first energy at which ε₁ rises through zero with an ε₂ under 2, or under 5 if that zero is sharp. The strongest peak of energy loss can lie far higher. Over 8 eV ε₁ often grazes zero, so the plasmon can be many eV wide, and another zero could have counted. Its energy hasn't been tested against measurement."], "values": {"unscreened_plasma_energy_of_free_electrons_eV": 2.64, "least_unscreened_plasma_energy_over_polarisations_eV": 1.74, "polarisation_of_plasmon_and_onset": "along a", "lowest_plasmon_eV": 14.09, "interband_onset_eV": null, "reflectance_percent": {"450 nm": 53, "550 nm": 56, "633 nm": 61, "650 nm": 60}, "permittivity_at_633_nm": {"ε1": -1.1, "ε2": 30}, "interband_ε2": {"0.5 eV": 37, "0.75 eV": 63, "1 eV": 52, "1.25 eV": 42, "1.5 eV": 37, "2 eV": 29, "3 eV": 17, "5 eV": 11}, "plasmonic_quality_−ε1/ε2_at_633_nm": 0.04, "colour_CIELAB": {"L*": 80, "a*": 2, "b*": 4, "C*": 4}, "sunlight_absorbed_by_an_opaque_piece_percent": 40, "daylight_through_a_10_nm_film_percent": 19, "width_of_hyperbolic_range_eV": 0.0, "absorption_of_a_small_sphere_in_water_um2_per_um3": {"400 to 700 nm": 13, "700 to 1350 nm": 3.6}, "mean_interband_ε2_from_800_to_2500_nm": 48}, "structure": {"cell": {"a": 3.2, "b": 12.978, "c": 7.454}, "sites": [["Zr", "4d", 0, 0.2107, 0], ["Ti", "2a", 0, 0, 0.3672], ["Ir", "4e", 0.5, 0.1608, 0.2937], ["In", "2b", 0.5, 0, 0.0264], ["In", "4e", 0.5, 0.1139, 0.6719]], "relaxed_in": "r²SCAN", "starting_structure": "a calculated one from the Open Quantum Materials Database"}, "ground_state": {"method": "r²SCAN", "program": "dft", "energy_above_hull_meV_per_atom": 22, "magnetic_order": "none"}, "notes_on_the_results": {"notes": ["The free electrons' plasma energy is 2.64 eV (3.8 along a, 1.9 along b and 1.7 along c). The plasmon is given for light polarised along a, where the crystal conducts best. That polarisation's ε₁ first rises through zero at 0.56 eV, but with an ε₂ of 46 that is too damped to count as a plasmon. The lowest zero that is sharp, or has little loss, is the plasmon at 14.09 eV.", "Up to 8 eV, the mean ε₂ of the transitions between bands has a local peak of 64 at 0.8 eV. For light polarised along a, the ε₂ of the transitions between bands is already over 1 at 0.3 eV, the lowest energy that is looked at, so no onset is given. A clear window, in which it stays under 1 just above the plasmon, is looked for only where the plasmon lies under 5 eV.", "At 633 nm, by axis, ε is −0.63 + 29i along a, 0.33 + 31i along b and −2.9 + 29i along c.", "The absorption of a small sphere of it in water has no strong, clear peak between 0.5 and 5 eV, but rises to 44 μm² per μm³ by 5 eV. The sphere's plasmon needs ε₁ near −3.5 and a small ε₂.", "From 2.69 eV to 3.36 eV, ε₁ is negative for one polarisation and positive for another, and that is the widest of several such stretches. But to count as hyperbolic it has to be larger in size than ε₂ in both, and no such range is 0.05 eV wide. Within that stretch it comes nearest at 3.12 eV, where ε is 1.5 + 16i along a, −0.74 + 15i along b and −1.4 + 15i along c."]}, "run_times": {"this_property": ["r²SCAN single point with independent-particle optics (8 atoms, 420 k-points, 210-point k-mesh for the optics, 127 bands, k·p interpolation between the k-points): 2.1 min on 4 vCPUs (AMD EPYC)."]}}